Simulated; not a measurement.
{"material": "amorphous Si₇₈K₂₂ oxide", "family": "silicate glasses and oxynitrides", "design": {"base": "Si", "second": "K", "second_percent": 22, "third": null, "third_percent": 0, "fourth": null, "fourth_percent": 0, "nitrogen": 0}, "nominal_atomic_percent": {"K": 8.24, "O": 62.55, "Si": 29.21}, "method": "The learned potential PET-MAD-S 1.6 cooled 6 melts of about 99 atoms (starting temperature 3700 to 4400 K) at 81 to 98 K/ps, with its pressure corrected to DFT's, to 45% of their starting temperature, and then to 300 K in a few ps. r²SCAN+rVV10 then relaxed each glass's atoms and volume at 0 K. Springs kept the hot anions from pairing. So fast a quench leaves more disorder than a real glass has, and the composition may really crystallise or unmix. VASP then calculated the cells in r²SCAN+rVV10 at one k-point, without spin. A cell counts as relaxed if no force is over 0.15 eV/Å. A learned potential proposes how the ions follow a strain or a field, and directions in which it slides are pinned. That can leave one cell's modulus a fifth too high. The moduli are Voigt's averages, an upper bound. Neighbours are counted within 1.32 times the cation's usual distance to its three nearest anions, and their means are over the cations. The mean bond length averages each kind of bond's median. The formation energy is from the elements' crystals and molecules, whose runs had their own cutoff and k-meshes, with no correction. The electrons' responses are plain r²SCAN's. The spectrum is of independent electrons on a finer mesh, with the empty bands raised by HSE06's shift. Tauc's line is fitted where α is 30,000 to 200,000 per cm, and no gap is given where it ends well below the cells' lowest transitions. The index is at 633 nm, from ε∞ in a finite field, with that spectrum's dispersion.", "check_against_measurements": {"summary": "Against measurements on dense films and bulk glasses of oxides and oxynitrides, this method's mean error, and its root-mean-square error in a change, were: density 1% low and 5% (45 cases); Young's modulus 18% low and 21% (29 cases); index 1% high and 3% (34 cases); dielectric constant κ 3% low and 37% (76 cases); Tauc gap 13% low and 23% (31 cases, and 1 with no value). Over amorphous materials of all sorts, they were 1% high and 2% for 50 bond lengths, and 1% high and 13% for 53 coordination numbers. No formation energy or thermal conductivity was compared.", "properties": {"density": {"bar": "met", "least_change_taken_as_resolved": "12%"}, "Young's modulus": {"bar": "missed, with an error in a change of 21% (23% among films), against a bar of 11% and 64% for predicting no change", "least_change_taken_as_resolved": "26%"}, "refractive index": {"bar": "missed, with an error in a change of 4.1% among films, against a bar of 3.5% and 19% for predicting no change", "least_change_taken_as_resolved": "7%"}, "dielectric constant κ": {"bar": "missed, with an error in a change of 37% (45% among films), against a bar of 15% and 90% for predicting no change", "least_change_taken_as_resolved": "57%"}, "Tauc gap": {"bar": "missed, with an error in a change of 23%, against a bar of 9% and 39% for predicting no change", "least_change_taken_as_resolved": "26%"}, "mean bond length": {"bar": "missed, with an error in a change of 2.7% among films, against a bar of 2% and 22% for predicting no change", "least_change_taken_as_resolved": "4%"}, "mean coordination number": {"bar": "missed, with an error in a change of 13% (15% among films), against a bar of 10% and 69% for predicting no change", "least_change_taken_as_resolved": "17%"}}}, "density_g_per_cm3": {"mean": 2.245, "standard_error": 0.026, "cells": 6}, "youngs_modulus_gpa": {"mean": 45.0, "standard_error": 2.355, "cells": 6}, "refractive_index": {"mean": 1.47, "standard_error": 0.003, "cells": 4}, "static_dielectric_constant": {"mean": 5.099, "standard_error": 0.177, "cells": 4}, "tauc_gap_ev": {"mean": 6.574, "standard_error": 0.062, "cells": 4}, "mean_coordination": {"mean": 4.514, "standard_error": 0.051, "cells": 6}, "mean_bond_length_angstrom": {"mean": 2.011, "standard_error": 0.021, "cells": 6}, "formation_energy_ev_per_atom": {"mean": -2.887, "standard_error": 0.005, "cells": 6}, "reuss_lower_bound_on_youngs_modulus_gpa": 36.33, "neighbours": {"K": {"O": {"number": 6.312, "median_distance_angstrom": 2.902}}, "O": {"K": {"number": 0.815, "median_distance_angstrom": 2.902}, "Si": {"number": 1.879, "median_distance_angstrom": 1.625}}, "Si": {"O": {"number": 4.017, "median_distance_angstrom": 1.625}}}, "spectrum": {"note": "Near and below the gap it includes the defect states that so fast a quench leaves.", "photon_energy_ev": [5.6, 6.1, 6.6, 7.1, 7.6, 8.1, 8.6, 9.1, 9.6], "epsilon_2": [0.013, 0.036, 0.076, 0.089, 0.149, 0.24, 0.352, 0.594, 0.85]}, "notes_on_the_results": {"remarks": ["HSE06's highest filled and lowest empty levels at Γ, which may be a defect's, lie 5.44, 5.52, 5.44, 4.65 eV apart in the cells. It puts the six levels on each side of the gap 1.00 eV further apart, on average, than r²SCAN does.", "Tauc's line is fitted to the cells' mean r²SCAN spectrum of independent electrons, raised by that much, where α is 30,000 to 200,000 cm⁻¹. α first reaches 10,000 cm⁻¹ at 6.30 eV and 100,000 cm⁻¹ at 8.70 eV.", "The cells' own indices are 1.464, 1.473, 1.478, 1.467, and those cells' mean density is 2.252 g/cm³."]}, "run_times": ["melt and quench on the learned potential PET-MAD-S 1.6 (with VASP's single points, to correct its pressure), 6 runs (99 atoms): 6,465 to 7,270 s each on 4 vCPUs (AMD EPYC).", "r²SCAN+rVV10 relaxation in VASP, 6 runs (99 atoms): 261 to 1,475 s each on 16 vCPUs (AMD EPYC, Intel Xeon).", "r²SCAN response to a field in VASP, 4 runs (99 atoms): 767 to 1,570 s each on 16 vCPUs (AMD EPYC, Intel Xeon).", "r²SCAN+rVV10 force constants in VASP, 4 runs (99 atoms): 610 to 938 s each on 16 vCPUs (AMD EPYC, Intel Xeon).", "r²SCAN+rVV10 elastic constants in VASP, 6 runs (99 atoms): 670 to 1,034 s each on 16 vCPUs (AMD EPYC, Intel Xeon).", "HSE06 levels in VASP, 4 runs (99 atoms): 135 to 214 s each on 16 vCPUs (AMD EPYC, Intel Xeon).", "r²SCAN optical spectrum in VASP, 4 runs (99 atoms): 458 to 959 s each on 16 vCPUs (AMD EPYC, Intel Xeon).", "r²SCAN response to a field in VASP (again, by damped steps, as the Born charges had missed their sum rule) (99 atoms): 2,000 s on 16 vCPUs (Intel Xeon)."]}